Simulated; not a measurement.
{"formula": "Pr2(HPO3)3·H2O", "space_group": "P2_1/c", "property": "doping limits", "method": {"name": "r²SCAN supercells of the charged native defects, at one k-point, corrected for their size, and set against HSE06's band edges", "program": "VASP 6.6.1, with our DFT code for the band edges and the permittivity, and pydefect 0.10.1 for the correction", "known_error": "Where two crystals' limits differed by 0.75 eV or more, the one with the lower value had reached the higher measured carrier density in 26 of 26 p-type pairs, mostly against three oxides, and 36 of 47 n-type ones, and in wide gaps the limits can be too hopeful by 0.7 eV or more."}, "notes": ["A limit is the Fermi level at which the first of these native defects costs nothing, and says nothing of whether a dopant dissolves or is shallow.", "The remaining notes are on the crystal's structure and ground state.", "Pr is calculated as trivalent, with its 4f electrons held in the core, so their moment and levels are left out. Its PAW file is pslibrary's, regenerated with an added f projector that was set by agreement with VASP.", "The gap in r²SCAN is usually too narrow, but the 4f levels that are left out, above all Pr's and Tb's, can really lie inside a wide gap, and make the real one narrower still."], "caution": "Some of these results are doubtful; see the notes after them.", "values": {"host_band_gap_eV": 7.43, "p_type_limit_above_valence_band_eV": 2.99, "n_type_limit_below_conduction_band_eV": 2.64, "growth_for_these_limits": "the only one that competing phases leave", "are_only_lower_bounds": true}, "structure": {"cell": {"a": 9.634, "b": 8.048, "c": 13.611, "beta": 113.51}, "sites": [["Pr", "4e", 0.0903, 0.2129, 0.4619], ["Pr", "4e", 0.317, 0.0791, 0.2676], ["H", "4e", 0.1439, 0.7453, 0.3339], ["H", "4e", 0.2784, 0.0713, 0.8298], ["H", "4e", 0.3053, 0.7294, 0.5213], ["H", "4e", 0.3603, 0.0307, 0.7515], ["H", "4e", 0.5026, 0.6077, 0.4794], ["P", "4e", 0.0446, 0.6159, 0.3289], ["P", "4e", 0.2678, 0.6953, 0.1001], ["P", "4e", 0.4447, 0.2489, 0.0542], ["O", "4e", 0.0571, 0.1682, 0.1142], ["O", "4e", 0.0609, 0.0885, 0.2895], ["O", "4e", 0.1398, 0.0362, 0.8797], ["O", "4e", 0.1444, 0.5641, 0.0446], ["O", "4e", 0.1924, 0.6718, 0.6435], ["O", "4e", 0.3362, 0.1894, 0.1052], ["O", "4e", 0.3447, 0.1165, 0.7973], ["O", "4e", 0.3431, 0.1557, 0.4529], ["O", "4e", 0.4115, 0.6185, 0.181], ["O", "4e", 0.4179, 0.6597, 0.8707]], "relaxed_in": "r²SCAN", "starting_structure": "a measured one from the Crystallography Open Database"}, "ground_state": {"method": "r²SCAN", "program": "our DFT code", "energy_above_hull_meV_per_atom": 29, "magnetic_order_without_4f_moments": "none"}, "notes_on_the_results": {"notes": ["The limits are from vacancies of Pr, H, P and O; the vacancy of a whole PHO₃ ion; interstitial Pr, H, P and O; the antisites O on Pr, O on H, O on P, Pr on O, H on O, P on O, P on H, H on Pr and H on P. Of the sites of H and O, only three each were calculated. Net charges are in brackets, with any spin. With its electrons paired, each is taken at its usual charges, or, if it has none, at growing charges of both signs, up to one that is too great for it, and beyond 4 only as far as its ions' full charges lead. Unpaired electrons are tried where one of those states has a level for them. A listed state needn't be the defect's stable one anywhere in the gap, and at a high charge may include carriers that the host traps beside it. No molecular ion was calculated as an interstitial. The supercell has 160 atoms, and its images lie 12.6 Å apart. There, at one mean-value k-point, away from Γ, VASP relaxed 191 defect structures with PBEsol, and then, with r²SCAN, each defect's best at each charge that it held. A relaxation stops, often at its first step in the second functional, once it is predicted to gain under 4 meV more in the first or 8 meV in the second, and that gain is counted. One that runs out of steps may have up to 50 meV left. The size correction (after Kumagai and Oba) uses a static permittivity of 6.5 to 7.5 by axis.", "Aligned by the mean electrostatic potential, HSE06's valence-band top lies 0.79 eV below r²SCAN's, and its conduction-band bottom 0.37 eV above r²SCAN's, whose gap is 6.26 eV with the supercell's settings. The 4f electrons of Pr are held in the core, so any band edge, level or trapping that they would bring is left out. The chemical potentials are bounded by the crystal's competing phases, calculated in our DFT code with r²SCAN at 0 K, and by H₂ and O₂ at 1000 K and 1 bar, with free energies from CODATA and the NIST-JANAF tables. Any lower form of its own formula is ignored. These energies put the crystal 29 meV per atom above its competing phases of other formulas, which is within the functional's error, so it is taken as level with them, which narrows the chemical potentials' range or fixes them.", "p-type limit: 2.99 eV, counted from the valence-band top into the gap. With the Fermi level there, interstitial H (+) costs nothing. This is with chemical potentials, counted from the elements at 0 K, of −6.57 eV for Pr, 0.00 eV for H, −0.13 eV for P and −3.20 eV for O, in equilibrium with solid PH₃ from our own calculations, solid (H₃PO₄)₂·H₂O from the Materials Project and solid PrPO₄ from the Materials Project. By these energies the crystal can't form from H₂ and O₂ at 1000 K and 1 bar (−0.71 eV for H and −1.10 eV for O). The limit depends on how stable solid PH₃ really is, for which only a predicted structure was used.", "In that growth, with the Fermi level at the valence-band top, the formation energies, in the order in which the donors would pin it, are −2.99 eV for interstitial H (+), −5.28 eV for the O vacancy (2+), −2.59 eV for H on O (+), −2.14 eV for O on H (+), −4.17 eV for the PHO₃ vacancy (2+), −3.87 eV for P on H (2+), −5.68 eV for P on O (3+), −4.93 eV for interstitial Pr (3+), −4.59 eV for P on H (3+, spin 1/2), −6.01 eV for P on O (4+, spin 1/2), −7.08 eV for P on O (5+), −4.24 eV for Pr on O (3+), −3.85 eV for interstitial P (3+), −6.03 eV for Pr on O (5+), −2.19 eV for P on O (2+, spin 1/2), −1.63 eV for interstitial P (2+, spin 1/2), −3.17 eV for Pr on O (4+, spin 1/2), −0.57 eV for the O vacancy (+, spin 1/2), −0.83 eV for interstitial Pr (2+, spin 1/2), −0.39 eV for Pr on O (2+, spin 1/2), 0.07 eV for P on O (+), 0.08 eV for P on H (+, spin 1/2), 0.62 eV for the PHO₃ vacancy (+, spin 1/2), 4.70 eV for Pr on O (+), 10.21 eV for O on P (2+, spin 1/2), 10.16 eV for O on P (+) and 13.30 eV for O on Pr (+, spin 1). Where a defect costs more at a greater charge, by these energies it never takes that charge with the Fermi level in the gap. For a lower form of interstitial P (3+), O on H (3+), a lower form of O on P (+), O on P (3+), a lower form of Pr on O (+), a lower form of P on O (+), a lower form of P on O (5+) and a lower form of P on O (2+, spin 1/2) there is only a rough estimate from PBEsol, by which each would pin the Fermi level later. Interstitial H (+) has 2 O at 1.18 to 1.25 Å.", "n-type limit: 2.64 eV, counted from the conduction-band bottom into the gap. With the Fermi level there, O on H (−) costs nothing. This is in the same growth. The limit depends on how stable solid PH₃ really is, for which only a predicted structure was used.", "In that growth, with the Fermi level at the conduction-band bottom, the formation energies, in the order in which the acceptors would pin it, are −2.64 eV for O on H (−), −4.83 eV for H on Pr (2−), −6.92 eV for the Pr vacancy (3−), −1.73 eV for the H vacancy (−), −1.67 eV for interstitial H (−), −3.09 eV for H on P (2−), −1.51 eV for P on O (−), −3.00 eV for interstitial O (2−), −4.47 eV for O on H (3−), −3.89 eV for the P vacancy (3−), −4.48 eV for O on Pr (4−, spin 1/2), −1.96 eV for the Pr vacancy (2−, spin 1/2), −2.52 eV for P on O (3−), −1.60 eV for P on O (2−, spin 1/2), −1.78 eV for O on Pr (3−), −0.80 eV for O on H (2−, spin 1/2), 0.00 eV for the P vacancy (2−, spin 1/2), 0.88 eV for O on P (3−), 0.45 eV for interstitial O (−, spin 1/2), 3.86 eV for Pr on O (4−, spin 1/2), 2.54 eV for O on Pr (2−, spin 1/2), 1.45 eV for H on P (−, spin 1/2), 4.57 eV for Pr on O (3−), 1.61 eV for H on Pr (−, spin 1/2), 3.55 eV for O on P (2−, spin 1/2), 5.54 eV for Pr on O (2−, spin 1/2), 6.86 eV for O on P (−), 6.97 eV for Pr on O (−) and 7.36 eV for O on Pr (−). Where a defect costs more at a greater charge, by these energies it never takes that charge with the Fermi level in the gap. For O on Pr (5−), a lower form of O on Pr (2−, spin 1/2), a lower form of O on P (3−), O on P (5−) and a lower form of P on O (3−) there is only a rough estimate from PBEsol, by which each would pin the Fermi level later. O on H (−) has 1 P at 1.49 Å, where H had 1 P at 1.40 Å, and lies 0.3 Å off the site.", "HSE06 often falls short in a gap this wide. DD-RSH-CAM, a hybrid whose exact exchange follows the crystal's screening in r²SCAN, puts the band edges 9.8 eV apart, by our DFT code and without spin–orbit coupling. In oxides that is often 0.5 eV or more too wide. With its edges in place of HSE06's, the same defects would give a p-type limit of 4.62 eV and an n-type limit of 3.40 eV. That can't be trusted across so large a difference, but the limits from HSE06 are probably too hopeful.", "O on Pr (3+), O on Pr (2+) and O on H (2+) are left out, since each doesn't hold that charge here, and takes electrons from the valence band or from distant atoms. Whether a defect holds a charge was tested only in PBEsol or r²SCAN, so a state that is left out might be held with the Fermi level between r²SCAN's band edge and HSE06's. One of the runs for O on Pr (5−) gave no usable energy, so a cheaper form may have been missed. A hole or an electron in a wide orbital that is made of a band's own states is taken to move with that band's edge from r²SCAN to HSE06. The formation energies above include that change, which is 0.79 eV for O on Pr (+, spin 1) and 0.79 eV for H on Pr (−, spin 1/2)."]}, "run_times": {"this_property": ["Our DFT code, r²SCAN single point (80 atoms, 12 k-points): 16 s on 16 vCPUs (Intel Xeon).", "Our DFT code, HSE06 single point with band energies (80 atoms, 9 k-points, bands at 2 k-points): 4.7 min on 32 vCPUs (Intel Xeon).", "Our DFT code, r²SCAN single point with band energies (80 atoms, 24 k-points, bands at 4 k-points): 43 s on 16 vCPUs (Intel Xeon).", "Our DFT code, r²SCAN DFPT Γ-point phonons, permittivity and Born charges with their ground state (80 atoms, 12 k-points): 75 min on 16 vCPUs (AMD EPYC).", "pydefect, finite-size charge corrections, 246 runs: 2 to 4 s each on 4 vCPUs, summing to 11 min.", "Our DFT code, r²SCAN DFPT permittivity and Born charges with their ground state (80 atoms, 12 k-points): 6.5 min on 16 vCPUs (AMD EPYC).", "Our DFT code, RPA@r²SCAN dielectric matrix at one q-point with its ground state (80 atoms, 1 k-point, 4,036 empty bands, 100 eV screening cutoff): 3.4 min on 16 vCPUs (AMD EPYC).", "Our DFT code, DD-RSH-CAM single point (80 atoms, 9 k-points): 3.8 min on 32 vCPUs (Intel Xeon).", "Our DFT code, DD-RSH-CAM's screened stand-in single point with band energies (80 atoms, 9 k-points, bands at 2 k-points): 3.7 min on 32 vCPUs (AMD EPYC).", "Its runs, timed or not, include those on the perfect crystal, and any on an element, but not those behind its hull of competing phases."]}}